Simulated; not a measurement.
{"formula": "ZnSiN2", "space_group": "Pna2_1", "property": "point defect", "of": {"defect": "P on Si's site"}, "method": {"name": "DD-RSH-CAM supercell at one k-point, with the atoms relaxed from where r²SCAN left them after a search in PBEsol, and corrected for its size, with r²SCAN's changes of energy in a larger supercell of 160 atoms", "program": "VASP 6.6.1, with our DFT code for the band gap and the permittivities, and pydefect 0.10.1 for the correction", "known_error": "Seventeen donors' levels were 0.19 eV from measured ones on average, but the six deeper than 0.1 eV were 0.4 off and the worst 1.7; those tests had no larger supercell and no relaxation in the hybrid."}, "notes": ["Charges from +1 to −1 were calculated, in a supercell of 64 atoms whose images lie 9.6 Å apart. There, at one mean-value k-point, away from Γ, VASP relaxed 17 defect structures with PBEsol, and then, with r²SCAN, the best at each charge that the defect held. A relaxation stops, often at its first step in the second functional, once it is predicted to gain under 4 meV more in the first or 8 meV in the second, and that gain is counted. One that runs out of steps may have up to 50 meV left. The size correction (after Kumagai and Oba) uses a static permittivity of 9.0 to 9.8 by axis.", "Only the nearest neighbours are listed, so longer bonds may be left out.", "A shallow level's depth isn't the hybrid's own, since the model takes its mass and permittivity from the study in r²SCAN.", "The remaining notes are on the crystal's structure and ground state.", "The gap in r²SCAN is typically 20 to 30% too narrow, by our tests."], "caution": "Some of these results are doubtful; see the notes after them.", "structure": {"cell": {"a": 5.235, "b": 6.254, "c": 5.022}, "sites": [["Zn", "4a", 0.0836, 0.1245, 0], ["Si", "4a", 0.0727, 0.6251, 0.001], ["N", "4a", 0.0555, 0.5988, 0.3469], ["N", "4a", 0.1077, 0.1519, 0.4055]], "relaxed_in": "r²SCAN", "starting_structure": "a calculated one from the Materials Project"}, "values": {"host_band_gap_eV": 5.49, "stable_charges": [1, 0], "transition_levels": [{"charges": "+1/0", "above_valence_band_eV": 5.44, "below_conduction_band_eV": 0.05, "kind": "shallow donor"}]}, "ground_state": {"method": "r²SCAN", "program": "our DFT code", "energy_above_hull_meV_per_atom": 0, "magnetic_order": "none"}, "notes_on_the_results": {"notes": ["VASP then relaxed the perfect cell and four of the defect's structures in DD-RSH-CAM, on the same lattice. The perfect cell's atoms moved by up to 0.02 Å, which gained 0.09 eV, and the defect's structures were given the same moves beforehand. The valence-band top is the perfect cell's highest level, moved by r²SCAN's step from its k-point to the true top. The gap of 5.49 eV is DD-RSH-CAM's by our DFT code on r²SCAN's structure, less the 0.06 eV by which relaxing narrowed it at the cell's k-point. DD-RSH-CAM's share of exact exchange falls from 100% at short range to 21% at long range, which is the inverse of the crystal's electronic permittivity, and is half way between at 0.3 Å.", "With r²SCAN, VASP also relaxed the states that are stable or nearly so in a larger supercell, of 160 atoms whose images lie 12.5 Å apart, and corrected them likewise. That changed their energies by −0.01 eV at +1 and +0.16 eV at −1. DD-RSH-CAM wasn't run in that cell, and its energies at those charges are given the same changes.", "As the Fermi level rises through the gap, the defect's charge goes from +1 to 0. (+1/0) is shallow: no deeper state of its electron was found, and a hydrogen-like model with a calculated band mass of 0.35 free-electron masses binds it by roughly 0.054 eV. No negative state was found to be stable in the gap (though the crossing (+1/−1) lies only 0.07 eV inside the conduction band).", "Counting from the valence-band top, the study from r²SCAN's energies, in HSE06's gap of 4.9 eV, has (+1/0) shallow, about 0.054 eV from the conduction-band bottom by a hydrogen-like model.", "At a charge of +1, it has 4 N at 1.65 Å, where Si had 4 N at 1.74 Å.", "At a charge of −1 it can rearrange, but the best such structure that was found misses being stable by 0.19 eV where it comes nearest: it has 3 N at 1.68 to 1.74 Å, where Si had 4 N at 1.74 Å (of which 1 N is now 2.87 Å away), and one N atom has moved 1.1 Å away from the defect's site.", "The defect's own relaxation in DD-RSH-CAM gained 0.01 eV at +1, 0.01 eV at 0 and 0.02 eV at −1.", "These further numbers aren't settled. Another state at a charge of 0 isn't counted, since some of the charge is in a band. If it is counted, then by DD-RSH-CAM's own states, at +1, 0 and −1, (+1/0) lies 0.29 eV inside the conduction band. The energy of so spread an electron depends on the cell. At its one k-point, the perfect crystal's lowest empty level lies 1.03 eV above the conduction-band bottom, and the electron gains up to 0.43 eV by exchange with itself."]}, "run_times": {"this_property": ["Our DFT code, r²SCAN DFPT permittivity and Born charges with their ground state (16 atoms, 72 k-points, further k-points of its own for the field's response): 11 s on 16 vCPUs (AMD EPYC).", "Our DFT code, RPA@r²SCAN dielectric matrix at one q-point with its ground state (16 atoms, 4 k-points, 686 empty bands, 150 eV screening cutoff): 15 s on 16 vCPUs (AMD EPYC).", "Our DFT code, DD-RSH-CAM single point (16 atoms, 36 k-points): 24 s on 16 vCPUs (AMD EPYC).", "Our DFT code, DD-RSH-CAM's screened stand-in single point with band energies (16 atoms, 36 k-points, bands at 8 k-points): 1.9 min on 16 vCPUs (Intel Xeon).", "Our DFT code, r²SCAN single point (16 atoms, 72 k-points): 8 s on 4 vCPUs (Intel Xeon 6975P-C).", "Our DFT code, HSE06 single point with band energies (16 atoms, 36 k-points, bands at 8 k-points): 66 s on 16 vCPUs (AMD EPYC).", "Our DFT code, r²SCAN single point with band energies (16 atoms, 108 k-points, bands at 4 k-points): 10 s on 4 vCPUs (AMD EPYC).", "Our DFT code, r²SCAN DFPT Γ-point phonons, permittivity and Born charges with their ground state (16 atoms, 72 k-points, further k-points of its own for the field's response): 4 s on one H100 GPU.", "pydefect, finite-size charge corrections, 23 runs: 2 to 3 s each on 4 vCPUs, summing to 50 s.", "Its runs, timed or not, include those on the perfect crystal, and the semilocal search for the defect's structures."]}}